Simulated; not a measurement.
{"formula": "Sc2ZrCu3", "space_group": "P4/mmm", "property": "a calculation that gave no result", "of": {"calculation": "magnetocrystalline anisotropy", "settings": {"functional": "r2SCAN", "self-consistent": false}}, "method": {"name": "magnetocrystalline anisotropy, for the crystal as relaxed in r²SCAN", "program": "dft"}, "notes": ["The remaining notes are on the crystal's structure and ground state.", "r²SCAN can give a metal moments that are too large, or that the real one lacks, and can choose the wrong order."], "caution": "The crystal's structure or ground state is in some doubt; see the notes after the results.", "structure": {"cell": {"a": 3.229, "c": 9.819}, "sites": [["Sc", "2g", 0, 0, 0.3353], ["Zr", "1a", 0, 0, 0], ["Cu", "1d", 0.5, 0.5, 0.5], ["Cu", "2h", 0.5, 0.5, 0.1719]], "relaxed_in": "r²SCAN", "starting_structure": "a calculated one from the Alexandria database"}, "ground_state": {"method": "r²SCAN", "program": "dft", "energy_above_hull_meV_per_atom": 23, "magnetic_order": "antiferromagnetic", "kind_of_order_is_decided_in_this_method": false}, "notes_on_the_results": {"notes": ["The anisotropy is not settled, since the spins' response to spin–orbit coupling could not be solved.", "The remaining notes are on the crystal's structure and ground state.", "The magnetic order is undecided, since the lowest states are too close to rank with confidence."]}, "run_times": {"this_calculation": ["r²SCAN single point with force-theorem magnetic anisotropy, stopped by an error (12 atoms, 196 k-points, spin-polarised): 39 s on 16 vCPUs (AMD EPYC)."]}}